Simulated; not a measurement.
{"title": "Na dissolved in hexagonal NbN", "series": ["Guests in hexagonal NbN, between the sites", "Guests in hexagonal NbN, on the Nb site", "Na in conducting nitrides, between the sites", "Na in conducting nitrides, on a metal's site"], "method": "Plane-wave PAW DFT in our DFT code, in a neutral periodic cell of the ideal crystal, of fixed size, at 0 K, with no zero-point energy or spin–orbit coupling. The learned potential PET-OMat-S 1.0 proposed starting structures, and gives none of the values. r²SCAN relaxed them with quicker settings: a 2×2×2 k-mesh, a smearing of 0.2 eV, coarser grids, larger cores for a host's late metals, and plane waves that fade out around 390 eV. r²SCAN's energies are single points at those structures, on a 6×6×6 mesh (interpolated from a coarser one) with that cutoff at 510 eV and a search for lower electronic and magnetic states, and are extrapolated from a smearing of 0.1 eV to none. PBEsol, RPBE and optB86b-vdW gave single points on the coarse mesh, with spin only where r²SCAN has moments and with those structures stretched to each one's own lattice, and take r²SCAN's correction for the mesh.", "definitions": "A solution energy is that of putting one guest atom in the crystal, and is positive where that costs energy. The guest comes from body-centred cubic Na. A removed host atom goes to a reservoir at either of two limits. Each is where the host meets that pure element (body-centred cubic Nb; N₂ gas) or, if that comes first, where the other element's vacancies cost nothing. Each method has its own limits, which are named as in r²SCAN. These are outer bounds, which ignore antisites, the host's other compounds and any that the guest would form. A relaxation volume is by how much the defect would swell the crystal at a fixed shape (which the bulk modulus also assumes), from the cell's pressure. The strain energy is roughly what that swelling would take off the solution energy, and hasn't been taken off. A route's highest saddle includes the making of any vacancy, and so is its activation energy in equilibrium, along its easiest direction. Routes and sites that aren't listed aren't compared, and may be lower.", "known_errors": "These solution energies haven't been checked against measurements. Interstitials' barriers in compounds haven't been checked against measurements. In compounds, activation energies were on average 51% off the measured ones, and 9 of 10 were too high. That misses our mark for the values. In tests, a final mesh 1.6 times as dense moved 9 solution energies by 0.03 eV on average (0.9% of their size, and 0.06 eV at most). Cells of twice the size moved 15 solution energies by 0.05 eV on average (1.4% of their size, and 0.19 eV at most). VASP in our DFT code's place moved 9 solution energies by 0.01 eV on average (0.3% of their size, and 0.03 eV at most).", "doubts": ["Some of these results are doubtful; see the notes after them."], "host": {"name": "hexagonal NbN", "structure": "WC type", "space_group": "P-6m2 (187)", "r²SCAN lattice constants, Å": [2.953, 2.953, 2.876], "r²SCAN bulk modulus, GPa": 332, "supercell": "128 sites, at least 11.5 Å from their images", "formation energy, eV per atom": {"r²SCAN": -1.33, "PBEsol": -1.33, "RPBE": -0.95, "optB86b-vdW": -1.34}, "r²SCAN mean Bader charges, e": {"Nb": 1.59, "N": -1.59}, "r²SCAN chemical potentials, in eV from the pure elements'": {"Nb-rich": {"Nb": 0.0, "N": -2.66}, "N-rich": {"Nb": -2.66, "N": 0.0}}}, "sites": {"on the Nb site": {"solution energy, eV": {"against pure Nb": {"r²SCAN": 3.62, "PBEsol": 3.84, "RPBE": 3.58, "optB86b-vdW": 3.71}, "Nb-rich": {"r²SCAN": 3.62, "PBEsol": 3.84, "RPBE": 3.58, "optB86b-vdW": 3.71}, "N-rich": {"r²SCAN": 0.97, "PBEsol": 1.18, "RPBE": 1.67, "optB86b-vdW": 1.04}}, "agreement": "r²SCAN, PBEsol, RPBE and optB86b-vdW put its value against pure Nb from 3.58 to 3.84 eV, a spread of 7% of r²SCAN's value.", "in r²SCAN": {"guest's nearest atoms' distances, Å": {"N": [2.33, 2.33, 2.33, 2.33, 2.33, 2.33], "Nb": [2.82, 2.82, 2.95, 2.95, 2.95, 2.95, 2.95, 2.95]}, "guest's Bader charge, e": 0.8, "guest's Bader volume, Å³": 6.2, "guest's moment, μB": 0.02, "relaxation volume, Å³": 0.1, "those distances in the perfect crystal, Å": {"N": [2.23, 2.23, 2.23, 2.23, 2.23, 2.23], "Nb": [2.88, 2.88]}, "guest's distance from the site, Å": 0.0, "largest move of a host atom, Å": 0.1, "strain energy of the fixed cell, eV": 0.0, "atoms around the guest (x y z from it, Å)": "N 1.55 -0.90 -1.49; N 1.55 -0.90 1.49; N -1.55 -0.90 -1.49; N 0.00 1.79 -1.49; N -1.55 -0.90 1.49; N 0.00 1.79 1.49; Nb 0.00 0.00 -2.82; Nb 0.00 0.00 2.82; Nb -1.49 -2.55 0.00; Nb 1.46 2.57 0.00; Nb -2.95 -0.02 0.00; Nb -1.46 2.57 0.00; Nb 1.49 -2.55 0.00; Nb 2.95 -0.02 0.00"}}, "added, as an interstitial": {"solution energy, eV": {"r²SCAN": 9.82, "PBEsol": 10.06, "RPBE": 10.02, "optB86b-vdW": 9.8}, "agreement": "r²SCAN, PBEsol, RPBE and optB86b-vdW put it from 9.80 to 10.06 eV, a spread of 3% of r²SCAN's value.", "in r²SCAN": {"form": "The guest lies off the sites, 1.7 Å from the nearest.", "guest's nearest atoms' distances, Å": {"N": [1.91, 1.91, 1.91], "Nb": [2.35, 2.35, 2.35, 2.35, 2.35, 2.35]}, "guest's Bader charge, e": 0.68, "guest's Bader volume, Å³": 4.4, "guest's moment, μB": 0.0, "relaxation volume, Å³": 14.0, "atoms around the guest (x y z from it, Å)": "N 0.00 -1.91 0.00; N -1.65 0.95 0.00; N 1.65 0.96 0.00; Nb 0.00 1.80 1.50; Nb -1.56 -0.90 1.50; Nb 0.00 1.80 -1.50; Nb 1.56 -0.90 1.50; Nb -1.56 -0.90 -1.50; Nb 1.56 -0.90 -1.50; N 0.00 -1.72 2.89; N -1.49 0.86 2.89; N 1.49 0.86 2.89; N 1.49 0.86 -2.89; N 0.00 -1.72 -2.89; N -1.49 0.86 -2.89; N 2.97 -1.72 0.00; N 0.00 3.44 0.00; N -2.98 -1.72 0.00", "strain energy of the fixed cell, eV": 0.15}}}, "compared": {"Nb-rich": {"lowest of these sites": {"r²SCAN": "Nb site", "PBEsol": "Nb site", "RPBE": "Nb site", "optB86b-vdW": "Nb site"}, "each route's highest saddle over the guest on its lowest site, eV": {"as an interstitial": {"r²SCAN": 8.33, "PBEsol": 8.43, "RPBE": 8.48, "optB86b-vdW": 8.26}, "by Nb vacancies": {"r²SCAN": 5.74, "PBEsol": 5.69, "RPBE": 5.04, "optB86b-vdW": 5.66}}, "lowest of these routes": {"r²SCAN": "by Nb vacancies", "PBEsol": "by Nb vacancies", "RPBE": "by Nb vacancies", "optB86b-vdW": "by Nb vacancies"}}, "N-rich": {"lowest of these sites": {"r²SCAN": "Nb site", "PBEsol": "Nb site", "RPBE": "Nb site", "optB86b-vdW": "Nb site"}, "each route's highest saddle over the guest on its lowest site, eV": {"as an interstitial": {"r²SCAN": 10.98, "PBEsol": 11.1, "RPBE": 10.39, "optB86b-vdW": 10.93}, "by Nb vacancies": {"r²SCAN": 3.08, "PBEsol": 3.03, "RPBE": 3.13, "optB86b-vdW": 2.98}}, "lowest of these routes": {"r²SCAN": "by Nb vacancies", "PBEsol": "by Nb vacancies", "RPBE": "by Nb vacancies", "optB86b-vdW": "by Nb vacancies"}}}, "notes_on_the_results": {"doubts": ["The final run for the guest on the Nb site fell 0.14 eV into another electronic or magnetic state, and the atoms weren't relaxed again.", "The route by Nb vacancies has doubts, which its own record lists."]}, "run_times": ["r²SCAN relaxation of the perfect supercell, in our DFT code (128 atoms): 78 s on 16 vCPUs (AMD EPYC).", "r²SCAN single points at the full cutoff, on the fine mesh with a search for lower electronic states, and on the coarse mesh, in our DFT code (128 atoms): 542 s on 16 vCPUs (AMD EPYC).", "single points in PBEsol, RPBE, optB86b-vdW, in our DFT code (128 atoms): 111 s on 8 vCPUs (AMD EPYC).", "relaxations of a reference crystal or molecule in each functional, in our DFT code, 8 runs (1 to 2 atoms): 7 to 19 s each on 8 vCPUs (AMD EPYC).", "a search for single sites' forms with the learned potential PET-OMat-S 1.0, which only proposes structures (128 atoms): 45 s on 4 vCPUs (Intel Xeon).", "r²SCAN relaxations of one site, in our DFT code (128 atoms): 113 s on 8 vCPUs (AMD EPYC 9755).", "r²SCAN single points at the full cutoff, on the fine mesh with a search for lower electronic states, and on the coarse mesh, in our DFT code, 4 runs (128 to 129 atoms): 32 to 67 s each on one H100.", "single points in PBEsol, RPBE, optB86b-vdW, in our DFT code, 2 runs (128 to 129 atoms): 35 to 44 s each on one H100.", "a search for forms and paths with the learned potential PET-OMat-S 1.0, which only proposes structures (129 atoms): 404 s on 8 vCPUs (AMD EPYC).", "a stretch of the search for the lowest path, which is many r²SCAN relaxations and elastic bands, in our DFT code (129 atoms): 153 s on one H100."]}